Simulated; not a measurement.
{"formula": "FeP2", "space_group": "Pnnm", "property": "point defect", "of": {"defect": "Ge on P's site"}, "method": {"name": "HSE06 supercell at one k-point, with the atoms held where r²SCAN left them after a search in PBEsol, and corrected for its size", "program": "VASP 6.6.1, with our DFT code for the band gap and the permittivities, and pydefect 0.10.1 for the correction"}, "notes": ["Charges from +1 to −1 were calculated, in a supercell of 72 atoms whose images lie 9.9 Å apart. There, at one mean-value k-point, away from Γ, VASP relaxed nine defect structures with PBEsol, and then, with r²SCAN, the best at each charge that the defect held. A relaxation stops, often at its first step in the second functional, once it is predicted to gain under 4 meV more in the first or 8 meV in the second, and that gain is counted. One that runs out of steps may have up to 50 meV left. The size correction (after Kumagai and Oba) uses a static permittivity of 27 to 37 by axis.", "Only the nearest neighbours are listed, so longer bonds may be left out.", "HSE06 may make the gap of a non-magnetic compound of Fe far too wide, as it does pyrite's by over 1 eV, so levels may lie nearer one edge or both than is given."], "caution": "Some of these results are doubtful; see the notes after them.", "structure": {"cell": {"a": 4.928, "b": 5.633, "c": 2.718}, "sites": [["Fe", "2a", 0, 0, 0], ["P", "4g", 0.1713, 0.3692, 0]], "relaxed_in": "r²SCAN", "starting_structure": "a calculated one from the Materials Project"}, "values": {"host_band_gap_eV": 1.57}, "ground_state": {"method": "r²SCAN", "program": "our DFT code", "energy_above_hull_meV_per_atom": 0, "magnetic_order": "none"}, "notes_on_the_results": {"notes": ["VASP then ran HSE06 on two of the defect's structures and on the perfect cell, with the atoms held. Those are the states that were stable in r²SCAN or might become so, and the hybrid hasn't tested any other charge. The valence-band top is the perfect cell's highest level, moved by r²SCAN's step from its k-point to the true top, and the gap of 1.6 eV is HSE06's by our DFT code.", "In a hybrid, at least one of this crystal's defects came out stable throughout the gap with its spin spread over many atoms. So the host's own atoms probably take moments in any cell that has spin, which then lies far too low beside those that were run without it. No charge or level here is settled.", "As the Fermi level rises through the gap, the defect's charge seems to go from +1 to −1. (+1/−1) isn't settled: at a charge of 0, not every starting structure settled in the search for a distortion that traps its hole. Whatever that state's energy, the charges +1 and −1 cross 0.77 eV above the valence-band top and 0.80 eV below the conduction-band bottom, so the acceptor level is at least that deep. The charge of +1 may not be stable at all, since the state at a charge of 0 may lie lower.", "Counting from the valence-band top, the study from r²SCAN's energies, in the same gap, has (+1/−1) unsettled at 0.65 eV. Not all of that study's levels are settled.", "At a charge of −1, it has 3 Fe at 2.31 to 2.36 Å and 3 P at 2.31 to 2.71 Å, where P had 3 Fe at 2.24 Å and 3 P at 2.24 to 2.72 Å. At a charge of +1, it has 3 Fe at 2.25 to 2.29 Å and 3 P at 2.72 Å, where P had 3 Fe at 2.24 Å and 3 P at 2.24 to 2.72 Å.", "At a charge of +1, HSE06 leaves a force of 0.9 eV/Å, net of any in the perfect cell, on an atom, so that state might gain up to some tenths of an eV by relaxing.", "Not every starting structure settled in the search for a distortion that traps a hole at a charge of −1, so a lower state at a charge of 0 may have been missed.", "The remaining notes are on the crystal's structure and ground state.", "At its size, the gap in r²SCAN is typically 20 to 40% too narrow, by our tests, and can be under half the real one."], "on_the_method": {"known_error": "Only two deep acceptors' levels were checked, which were 0.06 and 0.13 eV deeper than measured."}}, "run_times": {"this_property": ["Our DFT code, r²SCAN single point (6 atoms, 108 k-points): 5 s on 4 vCPUs (AMD EPYC).", "Our DFT code, HSE06 single point with band energies (6 atoms, 250 k-points, bands at 5 k-points): 66 s on 16 vCPUs (AMD EPYC).", "Our DFT code, r²SCAN single point with band energies (6 atoms, 270 k-points, bands at 4 k-points): 5 s on 4 vCPUs (AMD EPYC).", "Our DFT code, r²SCAN DFPT Γ-point phonons, permittivity and Born charges with their ground state (6 atoms, 320 k-points, further k-points of its own for the field's response): 24 s on 16 vCPUs (AMD EPYC).", "pydefect, finite-size charge corrections, 10 runs: 2 to 3 s each on 4 vCPUs, summing to 21 s.", "Its runs, timed or not, include those on the perfect crystal, and the semilocal search for the defect's structures."]}}